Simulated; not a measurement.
{"formula": "Li4CrF7", "space_group": "F-43m", "property": "effective masses", "method": {"name": "r²SCAN+U without spin–orbit coupling or phonons, as the bare bands' conductivity masses, averaged over each edge's carriers at 300 K", "program": "The DFT code and BoltzTraP2 26.3.1"}, "notes": ["The distance to the next band is the least at one k-point, among the states within 0.1 eV of the edge.", "A density-of-states mass is that of one band with both spins which would hold as many carriers.", "The moments are held in their order, which a real crystal may have lost at 300 K. Another order, even of nearly the same energy, can halve or double a heavy mass.", "These masses can depend strongly on the U, and with the same U two codes differed by a quarter in one of our tests. Real carriers in such a crystal may hop as small polarons, which are left out.", "The remaining notes are on the crystal's structure and ground state.", "In our tests on five chlorides and bromides, the gap in r²SCAN with a U was up to 1.5 eV too narrow. We have tested no fluoride, whose gap may be several eV too narrow.", "r²SCAN+U can choose the wrong magnetic order, or give one to a crystal that really has none."], "caution": "Some of these results are doubtful; see the notes after them.", "structure": {"cell": {"a": 8.233}, "sites": [["Li", "16e", 0.3738, 0.3738, 0.3738], ["Cr", "4a", 0, 0, 0], ["F", "4c", 0.25, 0.25, 0.25], ["F", "24f", 0.2348, 0, 0]], "relaxed_in": "r²SCAN+U (U = 1 eV on Cr)", "starting_structure": "a calculated one, made by putting other elements into a structure from the Materials Project or the Crystallography Open Database and relaxing it with the learned potential PET-OMat"}, "values": {"electron_mass_mₑ": 2.4, "electron_density_of_states_mass_mₑ": 2.9, "effective_density_of_conduction_states_at_300_K_per_cm3": 1.3e+20, "conduction_bottom_at": "X", "distance_to_the_next_conduction_band_of_its_spin_eV": 0.3, "distance_to_the_conduction_bottom_of_the_other_spin_eV": 1.21, "hole_mass_mₑ": 17, "hole_density_of_states_mass_mₑ": 24, "effective_density_of_valence_states_at_300_K_per_cm3": 3e+21, "valence_top_at": "X", "distance_to_the_next_valence_band_of_its_spin_eV": 0.0, "distance_to_the_valence_top_of_the_other_spin_eV": 2.03}, "ground_state": {"method": "r²SCAN+U", "program": "dft", "energy_above_hull_meV_per_atom": 36, "magnetic_order": "ferromagnetic", "kind_of_order_is_decided_in_this_method": false}, "notes_on_the_results": {"notes": ["Two bands of one spin meet at the valence top, to within 5 meV.", "The remaining notes are on the crystal's structure and ground state.", "The magnetic order is undecided, since the lowest states are too close to rank with confidence.", "The gap depends on the order: in r²SCAN+U and on the same k-points, another state, with opposed spins and no net moment, has a gap that is 0.09 eV wider."], "on_the_method": {"known_error": "We have no test on magnets or on bands as narrow as its holes', whose masses depend strongly on the functional and the U, and whose real carriers often hop as small polarons."}}, "run_times": {"this_property": ["r²SCAN+U single point with band energies, 3 runs (12 atoms, 432 k-points, spin-polarised): from 12 s to 20 s (both of those: bands at 20 k-points) on 4 vCPUs (Intel Xeon), summing to 49 s.", "r²SCAN+U single point with band energies, 3 runs (12 atoms, 432 k-points, spin-polarised): from 16 s (bands at 87 k-points) to 34 s (bands at 320 k-points) on 16 vCPUs (Intel Xeon), summing to 80 s.", "BoltzTraP2, band interpolation and Boltzmann transport (12 atoms, 5 bands, 103 irreducible k-points): 7 s on 4 vCPUs (Intel Xeon).", "Together these used 25 vCPU-minutes."]}}